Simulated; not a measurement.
{"formula": "Ba2AgSn6", "space_group": "P-3m1", "property": "relaxed structure and formation energy", "method": {"name": "r²SCAN", "program": "dft", "known_error": "On alloys and other crystals with few anions or none in our tests, it missed measured formation enthalpies by 0.05 eV per atom and volumes by 1.5% on average. Its competing phases and elements may have used any of our builds. Put on one zero, their energies agreed within 0.13 meV per atom in nine of ten, but about one magnetic run in fifty ended in another state."}, "notes": ["A learned potential took the relaxation's first steps, and DFT finished it. No distortion of lower symmetry was looked for, except any that an order of spins or orbitals brings, so the crystal may be unstable against one.", "The values with spin–orbit coupling rest on a further run, with no atom moved. All the others leave it out.", "The hull is built from a list of measured and predicted phases of these elements, in the same method. Most of those were relaxed by a learned potential and then loosely by DFT, which in a few left the potential's cell as it was.", "In our tests the cohesive energies of 22 transition metals missed by 0.4 eV per atom on average, and a compound carries its elements' errors in proportion.", "The states at the Fermi level are averaged over about 0.1 eV.", "The formation energy is relative to bcc Ba, fcc Ag and grey Sn.", "Our list of phases has no other structure of this formula, so none was compared.", "r²SCAN puts grey tin, the reference for Sn, about 0.1 eV per atom too far below white tin, the metal (against the real difference in Mehl et al., arXiv:2010.07168). So a metal's formation energy can be about 0.1 eV too high for each Sn atom, as our fit to measured intermetallics also finds, with a wide scatter. That changes its energy above the hull only where elemental Sn is a competing phase."], "values": {"formation_energy_eV_per_atom": -0.434, "energy_above_hull_meV_per_atom": 43, "cohesive_energy_eV_per_atom": 3.38, "band_gap_eV": 0.0, "states_at_fermi_level_per_eV_per_atom": 0.4, "unenhanced_sommerfeld_coefficient_mJ_per_K2_per_mol_of_atoms": 0.95, "density_g_per_cm3": 6.8, "volume_Å3_per_atom": 29.71, "magnetic_order": "none", "formation_energy_with_spin_orbit_eV_per_atom": -0.434, "band_gap_with_spin_orbit_eV": 0.0, "states_at_fermi_level_with_spin_orbit_per_eV_per_atom": 0.4, "dimensions_of_bonding": 3, "is_polar": false, "nearest_neighbours_Å": {"Ag–Sn": 2.95, "Ba–Sn": 3.63}, "neighbours": {"Ba": "12 Sn (3 at 3.63, 6 at 3.67 and 3 at 3.76 Å)", "Ag": "6 Sn at 2.95 Å [octahedron, angles 76 to 104°]", "Sn": "1 Ag at 2.95 Å, 6 Sn (2 at 3.00, 2 at 3.37 and 2 at 3.64 Å) and 4 Ba (1 at 3.63, 2 at 3.67 and 1 at 3.76 Å)"}, "lowest_mixture_of_other_formulas": [{"formula": "BaAgSn3", "space_group": "I4mm", "share_of_atoms": 0.556, "formation_energy_eV_per_atom": -0.442, "structure_is_by_analogy": true}, {"formula": "BaSn2", "space_group": "P-3m1", "share_of_atoms": 0.333, "formation_energy_eV_per_atom": -0.696, "structure_is_from": "the Materials Project"}, {"formula": "Sn", "share_of_atoms": 0.111}], "energy_above_that_mixture_meV_per_atom": 43}, "structure": {"cell": {"a": 7.009, "c": 6.285}, "sites": [["Ba", "2d", "1/3", "2/3", 0.1578], ["Ag", "1a", 0, 0, 0], ["Sn", "6i", 0.173, 0.827, 0.6702]], "relaxed_in": "r²SCAN", "before_relaxation": {"source": "a calculated one from the Alexandria database", "space_group": "P-3m1", "cell": {"a": 7.007, "c": 6.378}, "sites": [["Ba", "2d", "1/3", "2/3", 0.1602], ["Ag", "1a", 0, 0, 0], ["Sn", "6i", 0.1736, 0.8264, 0.6724]]}}, "notes_on_the_results": {"notes": ["The relaxed crystal is itself among the listed phases, one from Alexandria.", "No moments survive from a start with parallel spins."]}, "run_times": {"relaxation_and_ground_state": ["The learned potential PET-MAD, first guess at the structure, which DFT may not use (9 atoms): 11 s on 4 vCPUs (AMD EPYC).", "r²SCAN single point, 4 runs (9 atoms): from 12 s (150 k-points, light settings) to 21 s (384 k-points) on 4 vCPUs (AMD EPYC), summing to 68 s.", "r²SCAN relaxation, 2 runs (9 atoms): 10 s (162 k-points, 7 steps) and 20 s (384 k-points, 6 steps) on 16 vCPUs (AMD EPYC).", "r²SCAN single point with band energies (9 atoms, 180 k-points, bands at 114 k-points): 15 s on 16 vCPUs (AMD EPYC).", "r²SCAN single point with density of states (9 atoms, 80 k-points, 640-point k-mesh for the density of states): 16 s on 4 vCPUs (AMD EPYC).", "r²SCAN+SOC single point with density of states (9 atoms, 80 k-points, 640-point k-mesh for the density of states): 29 s on 16 vCPUs (AMD EPYC).", "Together these used 26 vCPU-minutes."]}}